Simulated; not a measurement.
{"formula": "BaZrO3", "space_group": "I4/mcm", "property": "vacancy", "of": {"defect": "Zr vacancy", "charge": 0}, "method": {"name": "r²SCAN supercell, relaxed in a fixed cell", "program": "dft", "known_error": "In 25 pure metals the vacancy's energy was 0.3 eV from the measured one on average and up to 1.1 eV off, and five vacancies other than O's in compounds with a gap were 0.2 to 1.1 eV too low; no alloy or metallic compound was checked, and of magnetic compounds only two oxides, whose O vacancies were 0.3 and 0.9 eV too high."}, "notes": ["Only the neutral defect was calculated, though in a crystal with a gap a charged one may cost less.", "The remaining notes are on the crystal's structure and ground state.", "The gap in r²SCAN is typically 20 to 30% too narrow, by our tests."], "values": {"formation_energy_with_its_atom_put_in_its_element_eV": null, "element_as": null, "change_of_net_moment_muB": null}, "structure": {"cell": {"a": 5.946, "c": 8.412}, "sites": [["Ba", "4b", 0, 0.5, 0.25], ["Zr", "4c", 0, 0, 0], ["O", "4a", 0, 0, 0.25], ["O", "8h", 0.2429, 0.7429, 0]], "relaxed_in": "r²SCAN", "starting_structure": "a calculated one from the Materials Project"}, "ground_state": {"method": "r²SCAN", "program": "dft", "energy_above_hull_meV_per_atom": 0, "magnetic_order": "none"}, "notes_on_the_results": {"notes": ["Its energy isn't settled. One Ba lies 7.0 Å away, about as far as the supercell reaches, yet its bond to one O, which is 4.8 Å from the defect, goes from 3.00 to 3.31 Å. So the distortion may be that of the defect and its copies together, and a lone one's may differ. In a supercell of 60 atoms that repeats every 10.3 Å, the calculation gave 15.91 eV for the vacancy, against ω-Zr (space group P6/mmm, lower in r²SCAN than its usual form). A lone vacancy's energy in this crystal may be very different, so nothing here counts as a value. A learned potential (PET-OMat) gave DFT its first guess. Four further starting structures for DFT had a new bond or two between the vacancy's anions. One of those gave the lowest form."]}, "run_times": {"this_property": ["The learned potential PET-OMat, relaxations of a supercell with a vacancy (59 atoms, 1 defect position): 1.7 min on 16 vCPUs (AMD EPYC).", "r²SCAN relaxation in a fixed cell, 8 runs (8 k-points): from 34 s (60 atoms, 6 steps) to 2.3 min (59 atoms, spin-polarised, 17 steps) on 16 vCPUs (AMD EPYC), summing to 9.1 min.", "r²SCAN single point, 17 runs: from 19 s (59 atoms, 8 k-points) to 50 s (59 atoms, 3×3×3 k-mesh) on 16 vCPUs (AMD EPYC), summing to 9.3 min.", "r²SCAN single point, 2 runs (10 atoms): 7 s (48 k-points) and 14 s (162 k-points) on 4 vCPUs (AMD EPYC).", "Together these used 5.4 vCPU-hours.", "Its runs, timed or not, include those on the perfect crystal, but not any shared ones behind its element's energy."]}}